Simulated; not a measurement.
{"formula": "AgAu3Zn4", "space_group": "R-3m", "property": "electric field gradients and quadrupole couplings", "method": {"name": "r²SCAN", "program": "dft", "known_error": "In our tests on 74 crystals, 83 quadrupole couplings of various elements lay typically 10% from the measured ones, and within 25% four times in five, though small ones can be far off."}, "notes": ["Spin–orbit coupling is left out, which can move the gradients at and beside Au. In our tests it moved some heavy elements' by next to nothing, and Bi's in Bi₂Se₃ by over half."], "caution": "Some of these results are doubtful; see the notes after them.", "values": {"sites": null}, "structure": {"cell": {"a": 4.448, "c": 21.845}, "sites": [["Ag", "3a", 0, 0, 0], ["Au", "3b", 0, 0, 0.5], ["Au", "6c", 0, 0, 0.2543], ["Zn", "6c", 0, 0, 0.1273], ["Zn", "6c", 0, 0, 0.3773]], "relaxed_in": "r²SCAN", "starting_structure": "a calculated one from the Alexandria database"}, "ground_state": {"method": "r²SCAN", "program": "dft", "energy_above_hull_meV_per_atom": 4, "magnetic_order": "none"}, "notes_on_the_results": {"notes": ["The gradients are for atoms at rest. Vzz is the tensor's principal value of largest size, in 10²¹ V/m², and η its asymmetry. C_Q is the size of eQVzz/h, for ¹⁹⁷Au, which has spin 3/2 and Q = +547 mb (Stone, IAEA, INDC(NDS)-0833, 2021). A site's number counts its element's sites in the structure's order. None is given as a value, since a gradient at Au didn't settle.", "The gradient at Au1 didn't settle, since its Vzz of about −0.03 changes by 0.12 on a coarser mesh of k-points.", "The gradient at Au2 didn't settle, since its Vzz of about +0.34 changes by 0.14 on a coarser mesh of k-points.", "Vzz at other sites: Ag +0.34, Zn1 +0.96, Zn2 −0.75.", "At another element's site that isn't called unsure, a coarser mesh of k-points may change the gradient by up to a quarter, or by 0.04 × 10²¹ V/m² where it is small."]}, "run_times": {"this_property": ["r²SCAN single point with electric field gradients (8 atoms, 2,916 k-points, 800 eV cutoff): 38 s on 16 vCPUs (AMD EPYC).", "r²SCAN single point with electric field gradients (8 atoms, 1,372 k-points, 800 eV cutoff): 65 s on 4 vCPUs (AMD EPYC).", "Together these used 14 vCPU-minutes."]}}